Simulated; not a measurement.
{"film": "amorphous In–Ga oxide (In:Ga = 1:2)", "defect": "one added H", "method": "Plane-wave PAW DFT in VASP 6.6.1, with the potentials In_d, Ga_d_GW, Zn, O and H, at 450 eV, in a periodic amorphous cell of about 72 metal atoms, made self-consistent at the one k-point (¼, ¼, ¼). Each run begins with a rough one in PBEsol, which in a charged cell gives a BRMIX warning, as it starts from neutral atoms. Every run is a single point at a structure that r²SCAN relaxed in our DFT code, in a cell that a learned potential had quenched. A defect's structure is a minimum from a search about one site. It needn't be the lowest there, nor its charge the stable one. The cell has one defect for about 100 O, and a uniform background cancels any charge. Its O are matched to the perfect film's by the least movement, which also names any vacant site, and a distance from the defect is from the nearest of that site and its H. The O K edge is the absorption of X-rays by one O's 1s electron, in the dipole approximation, as the mean of three polarisations. The cell is made self-consistent, without spin, with a whole 1s electron or half of one taken from that O and from the cell, in the meta-GGA r²SCAN or LAK. With that density held, the empty levels are found at four special k-points. A line's energy is its level, plus the cost in total energy of the whole hole in the same functional, plus one constant for each method, which puts crystalline ZnO's highest peak at 537.6 eV, the median of seven published spectra, which span 1.1 eV. Lines are Gaussians, 1 eV wide at half height, and there are no vibrations or excitations of a second electron. Everything is for 528 to 548 eV. The edge is where the cross-section first reaches 0.25 Mb, the mean energy is weighted by it, and a peak is a maximum that stands out by 3% of the highest. An initial-state shift is the depth of r²SCAN's 1s level with no hole, less the mean in the perfect cell. For that, the levels of the half of the atoms that lie furthest from the defect are aligned with the perfect cell's. The O is the hydroxyl's, or at a vacancy the one within 4 Å whose level the vacancy changes most, up or down. It's compared with the O at the same site of the perfect film. A film's spectrum would be the mean over all its O. The initial-state shifts aren't corrected for the charged defect's periodic images or background. In, Ga and Zn count as bonded to O within 2.65, 2.35 and 2.5 Å, and to H within 2.45, 2.2 and 2.25, and H to O within 1.3.", "film's_making": "The film is modelled by 8 cubic, periodic and stoichiometric cells of 180 atoms, with no surface and no hydrogen of their own. A learned potential cooled each from a melt, at 10 K/ps from 1,900 to 700 K, at no pressure. r²SCAN relaxed the cells to zero pressure, though a cube keeps a shear stress of about 1 GPa, and aged them: it put a vacancy (neutral, and +2) or a proton at each O, or a hydride beside each metal atom, relaxed, undid that and relaxed again, and kept any form that was over 0.04 eV lower with no O–O or metal–metal bond. A wider search can still find lower ones. A sputtered or ALD film isn't made so, and its structure may differ.", "known_errors": "At three sites in r²SCAN with a whole hole, a 3×3×3 mesh in place of the four k-points changed the cross-section by 1% on average, and moved the edge and peaks by at most 0.1 eV, though a faint peak can come or go. No larger cell was tried, and no second code has repeated a spectrum.", "lab_check": "Six measured peaks of crystalline β-Ga₂O₃, In₂O₃ and Mg(OH)₂ were compared with our nearest ones. On the scale that we had fixed beforehand, from the highest peaks of ZnO and MgO, r²SCAN's with a whole hole were 1.0 eV off on average, or 30% of the peaks' spacing, which misses our bar of 15%. That matched different peaks of MgO, so after seeing the spectra we set the scale here on ZnO alone. On it the miss is 0.5 eV (15%) with a whole hole in either functional, which is no fresh test. Half a hole does as well on the oxides, but gives no separate first peak in the hydroxide. The heights weren't checked, and we found no measured spectrum of a film like these or of a defect.", "series": "O K edges: added H atoms in amorphous In–Ga oxide (In:Ga = 1:2)", "cell": {"name": "cell 8, site 95", "atoms_with_no_defect": "In24 Ga48 O108", "side_Å": 13.18, "film's_density_g/cm³": 5.82}, "charge": "+1", "hydrogen_is": "a hydroxyl", "atoms_within_4_Å_of_the_defect_or_described_below,_by_their_numbers_in_this_cell,_xyz_in_Å": "H 180: 0.00 0.00 0.00; O 95: 0.49 -0.31 -0.78; O 126: -0.80 -0.73 1.95; O 145: -1.85 1.38 0.86; Ga 41: 0.11 0.45 -2.44; O 104: 0.94 2.40 1.11; In 16: -2.46 -1.29 0.66; In 17: 2.29 -1.68 -0.44; Ga 37: 2.46 1.64 0.44; O 135: -0.07 2.43 -1.81; O 153: -2.97 -0.07 -0.94; O 82: -1.45 -2.75 -0.55; O 133: 3.08 -0.11 0.70; Ga 46: 0.48 -1.93 2.48; In 23: -0.85 3.07 0.18; O 103: 1.30 -2.74 1.01; Ga 28: -1.77 0.78 2.64; O 86: 2.67 1.81 -1.34; O 125: -0.06 -1.45 -3.23; Ga 62: -1.27 -2.60 -2.37; Ga 68: -3.45 1.60 -0.13; O 177: -1.41 1.01 -3.45; O 87: 2.76 -1.24 -2.43", "about_this_form": ["This form is a minimum in r²SCAN, but not in HSE06. Relaxing it in HSE06 in our DFT code led to another structure, with a move of 0.9 Å. All values here, HSE06's included, are at r²SCAN's structure."], "O": "atom 95", "is": "a hydroxyl's O", "neighbours_(and_how_many_O_each_metal_has)": "Ga at 1.86 Å (5 O), In at 2.28 Å (5 O); H at 0.973 Å", "from_the_defect_Å": 0.97, "in_the_perfect_film": "Ga at 1.82 Å (5 O), In at 2.10 Å (5 O), In at 2.21 Å (5 O)", "moved_from_there_Å": 0.1, "initial-state_shift_in_r²SCAN_eV": 0.8, "of_which_the_change_from_the_perfect_film_eV": 0.82, "absorption_in_the_perfect_film": {"cross-section_in_Mb_at_every_0.5_eV_from_528_eV": {"r²SCAN, whole hole": "0.00 0.00 0.00 0.00 0.00 0.01 0.03 0.09 0.21 0.51 0.95 1.25 1.12 0.70 0.57 0.80 0.94 0.79 0.67 0.67 0.74 0.78 0.71 0.62 0.57 0.51 0.43 0.38 0.36 0.35 0.32 0.27 0.26 0.27 0.29 0.32 0.33 0.31 0.29 0.30 0.33", "r²SCAN, half a hole": "0.00 0.00 0.00 0.00 0.00 0.02 0.05 0.11 0.21 0.41 0.71 1.07 1.21 0.88 0.69 0.81 1.01 1.00 0.86 0.83 0.93 0.98 0.94 0.85 0.78 0.67 0.56 0.50 0.46 0.42 0.37 0.33 0.33 0.34 0.36 0.37 0.35 0.33 0.33 0.34 0.37", "LAK, whole hole": "0.00 0.00 0.00 0.00 0.00 0.01 0.03 0.09 0.22 0.51 0.93 1.21 1.04 0.66 0.60 0.86 0.96 0.77 0.62 0.64 0.72 0.75 0.67 0.59 0.54 0.49 0.42 0.37 0.34 0.33 0.32 0.27 0.25 0.26 0.28 0.32 0.33 0.30 0.28 0.29 0.33"}, "peaks_in_eV_(and_Mb)": {"r²SCAN, whole hole": "533.6 (1.27), 535.9 (0.94), 538.4 (0.78), 545.9 (0.33)", "r²SCAN, half a hole": "533.9 (1.23), 536.2 (1.04), 538.4 (0.98), 545.4 (0.37)", "LAK, whole hole": "533.5 (1.22), 535.9 (0.97), 538.4 (0.76), 545.8 (0.33)"}, "edge_eV": {"r²SCAN, whole hole": 532.08, "r²SCAN, half a hole": 532.13, "LAK, whole hole": 532.06}, "mean_energy_eV": {"r²SCAN, whole hole": 538.19, "r²SCAN, half a hole": 538.49, "LAK, whole hole": 538.16}}, "absorption_with_the_defect": {"cross-section_in_Mb_at_every_0.5_eV_from_528_eV": {"r²SCAN, whole hole": "0.00 0.00 0.00 0.00 0.00 0.00 0.00 0.00 0.00 0.01 0.05 0.14 0.38 0.79 1.06 1.06 1.14 1.41 1.38 1.04 0.85 0.74 0.64 0.66 0.71 0.69 0.66 0.65 0.58 0.48 0.42 0.41 0.39 0.35 0.32 0.31 0.30 0.29 0.30 0.34 0.36", "r²SCAN, half a hole": "0.00 0.00 0.00 0.00 0.00 0.00 0.00 0.00 0.01 0.02 0.06 0.12 0.23 0.45 0.86 1.01 0.73 0.69 0.87 1.07 1.22 1.16 0.99 0.93 0.96 0.96 0.94 0.91 0.80 0.66 0.58 0.54 0.49 0.45 0.42 0.39 0.36 0.34 0.36 0.38 0.39", "LAK, whole hole": "0.00 0.00 0.00 0.00 0.00 0.00 0.00 0.00 0.00 0.01 0.04 0.13 0.35 0.73 1.08 1.19 1.27 1.42 1.31 0.97 0.79 0.71 0.62 0.62 0.67 0.67 0.63 0.62 0.59 0.51 0.43 0.39 0.38 0.35 0.32 0.31 0.30 0.29 0.30 0.33 0.34"}, "peaks_in_eV_(and_Mb)": {"r²SCAN, whole hole": "536.7 (1.46), 540.1 (0.71)", "r²SCAN, half a hole": "535.3 (1.03), 538.1 (1.22)", "LAK, whole hole": "536.6 (1.43), 540.2 (0.68)"}, "edge_eV": {"r²SCAN, whole hole": 533.77, "r²SCAN, half a hole": 534.06, "LAK, whole hole": 533.81}, "mean_energy_eV": {"r²SCAN, whole hole": 539.22, "r²SCAN, half a hole": 539.95, "LAK, whole hole": 539.18}}, "change_from_the_perfect_film_eV": {"edge": {"r²SCAN, whole hole": 1.69, "r²SCAN, half a hole": 1.94, "LAK, whole hole": 1.75}, "mean energy": {"r²SCAN, whole hole": 1.03, "r²SCAN, half a hole": 1.46, "LAK, whole hole": 1.02}}, "run_times": ["r²SCAN ground state, with core levels and field gradients, in VASP, 2 runs (180 to 181 atoms): 536 to 852 s each on 16 vCPUs (AMD EPYC).", "r²SCAN single point with a core hole, and its absorption at that density, in VASP, 2 runs (180 to 181 atoms): 2,666 to 2,751 s each on 16 vCPUs (AMD EPYC).", "r²SCAN single point with half a core hole, and its absorption at that density, in VASP, 2 runs (180 to 181 atoms): 1,748 to 2,195 s each on 16 vCPUs (Intel Xeon).", "LAK single point with a core hole, and its absorption at that density, in VASP, 2 runs (180 to 181 atoms): 2,582 to 2,583 s each on 16 vCPUs (Intel Xeon).", "LAK ground state, with core levels and field gradients, in VASP, 2 runs (180 to 181 atoms): 830 to 1,029 s each on 16 vCPUs (AMD EPYC, Intel Xeon)."]}